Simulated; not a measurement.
{"fragment": "CH3NC(CH3)NCH2", "formula": "C4H8N2", "face": "NiAl(100)", "about": "Part of a network of reactions for the thermal atomic layer deposition of NiAl on itself. The slab was cut from the crystal at rev-vdW-DF2's lattice (a = 2.881 Å), and is 8.6 Å thick, with its lowest 57% of atoms held and Al outermost. In rev-vdW-DF2 its surface energy is 26% above that of the lowest face that was tried, (110), at chemical potentials midway between those of the film's equilibria with its two neighbouring solids. In rev-vdW-DF2's tests of this slab with Cl, CO and an adatom, a finer k-mesh than the energies' moved an energy of adsorption by up to 0.02 eV (1.4%), a wider cell (where the site was the same) by 0.007 eV (0.4%), and more held layers by 0.03 eV (1.9%), where the percentages are of those energies' mean size.", "method": "Plane-wave PAW DFT. rev-vdW-DF2 made the structures and vibrations, from starts that learned potentials proposed, and r²SCAN+rVV10, optB88-vdW and RPBE are single points on those structures. optB88-vdW is close kin to rev-vdW-DF2, so their agreement shows little, and RPBE has no dispersion, so it binds large fragments too weakly. A star marks what is adsorbed. Each fragment is alone in its cell on a clean face, where a film that grows is crowded and rough. Energies are electronic, with no zero-point energy unless they say so. The slab is Al48Ni36, with its lowest 48 atoms held, in a cell of 1.00 nm² by 27.5 Å, with a dipole correction. Its k-mesh is 2×2 shifted for structures and 3×3 shifted for energies, which are extrapolated from a Gaussian smearing of 0.2 eV. Each energy had a search for lower electronic states. rev-vdW-DF2's also tested for a magnet, and the other methods have spin only where it found one. Free molecules and solids were relaxed in rev-vdW-DF2 too, in cells and meshes of their own, and each method has one cutoff for them and the slab. Atoms count as bonded within 1.22 times the sum of their covalent radii plus 0.1 Å, and hollows of different stacking aren't told apart. Wavenumbers are with the slab held still, so by the reduced mass the stretch of a bond to one of its atoms is too low, by up to about half where that atom is much the lighter.", "search": "The learned potential PET-MAD relaxed 112 starts, which were made by docking it at random sites. It then tried 96 changes to the lowest. Another learned potential relaxed 144 more starts. DFT relaxed 2 of the proposed structures.", "known_errors": ["Against 9 binding energies of H, O and small molecules on Ru, Rh and Ir, derived from measurements, the mean absolute error was 0.33 eV (29% of the mean size) in rev-vdW-DF2, 0.49 (43%) in r²SCAN+rVV10, 0.33 (29%) in optB88-vdW and 0.29 (25%) in RPBE. In rev-vdW-DF2, all of them were too strong. RPBE's error is mostly that of NH₃ and two alkanes, which it binds too weakly or not at all. In rev-vdW-DF2, 7 differences between them of over 0.2 eV (0.61 on average) were 25% off, and 100% had the right sign. So rev-vdW-DF2 missed our pass mark (0.2 eV and 25%, with differences under 50% off and 85% right in sign). Trends between faces are barely tested. No measured case had a halogen, a precursor or a large ligand, or was on Mo or a compound.", "A random 75 early fragments were searched again, about three times as hard and from another seed. In rev-vdW-DF2 that found a state over 0.1 eV lower (3% of a mean formation energy) in 6 of them, by at most 0.8 eV. The larger ones among them had had about 50 to 65 starts on PET-MAD, where later ones have 112."], "first_starts_that_became_something_else_on_PET-MAD": {"CH3NC(CH3)NCH* + H*": 2}, "adsorption_energy_eV": {"reaction": "CH3NC(CH3)NCH2(g) → CH3NC(CH3)NCH2*", "rev-vdW-DF2": -4.25, "r²SCAN+rVV10": -4.57, "optB88-vdW": -4.35, "RPBE": -3.0, "range": "1.57 eV, 39% of their mean size (0.32 eV without RPBE)", "signs": "agree"}, "formation_energy_eV": {"reaction": "4 CH4(g) + 2 NH3(g) → CH3NC(CH3)NCH2* + 7 H2(g)", "rev-vdW-DF2": 1.89, "r²SCAN+rVV10": 2.35, "optB88-vdW": 1.68, "RPBE": 3.78, "range": "2.10 eV, 87% of their mean size (0.67 eV without RPBE)", "signs": "agree"}, "desorption": {"about": "Whole, by detailed balance with an ideal gas, assuming that every collision sticks with no barrier, on 15 sites a nm². It may react sooner. The adsorbate's atoms vibrate harmonically on a rigid slab, with imaginary modes and those under 50 cm⁻¹ raised to that, which understates the entropy of what is loosely bound.", "°C": [200, 300, 400], "rev-vdW-DF2_zero_point_change_on_adsorbing_eV": 0.08, "free_energy_of_adsorption_at_10_Pa_eV": {"rev-vdW-DF2": [-2.69, -2.38, -2.07], "r²SCAN+rVV10": [-3.01, -2.7, -2.39], "optB88-vdW": [-2.79, -2.47, -2.16], "RPBE": [-1.44, -1.13, -0.82]}, "log10_rate_constant_per_s": {"rev-vdW-DF2": [-24.7, -17.0, -11.6], "r²SCAN+rVV10": [-28.1, -19.8, -14.0], "optB88-vdW": [-25.7, -17.8, -12.3], "RPBE": [-11.4, -6.0, -2.2], "range": [16.7, 13.8, 11.8], "range_without_RPBE": [3.4, 2.8, 2.4]}}, "in_rev-vdW-DF2": {"bonded": "C to 1 Al; N to 1 Al (×2)", "bonds_to_the_slab_Å": {"C1–Al(s)": [2.05], "N4–Al(s)": [1.94], "N10–Al(s)": [1.94]}, "own_bonds_Å": {"C1–N4": 1.48, "N4–C5": 1.34, "C5–C6": 1.5, "C5–N10": 1.34, "N10–C11": 1.46}, "bader_charge_e": -1.66, "bader_charges_e": {"C1": -0.31, "N4": -1.38, "C5": 1.01, "C6": 0.01, "N10": -1.38, "C11": 0.32}, "work_function_eV": {"clean": 4.22, "with_it": 3.38}, "largest_move_of_a_slab_atom_Å": 0.14, "wavenumbers_cm-1": "64 93 114 167 178 201 233 242 293 342 379 493 540 551 619 680 834 932 995 1007 1081 1088 1115 1131 1161 1342 1375 1390 1400 1418 1430 1440 1447 1488 2905 2908 2939 2964 2988 2990 2998 3061", "structure_Å": "C1 0.00 0.00 1.99; H2 -0.83 0.66 2.30; H3 0.12 -0.80 2.74; N4 1.26 0.76 1.79; C5 2.31 0.42 2.56; C6 2.11 0.08 4.01; H7 2.82 0.66 4.62; H8 1.09 0.33 4.33; H9 2.31 -0.98 4.22; N10 3.53 0.34 2.01; C11 4.68 0.19 2.90; H12 4.75 1.03 3.61; H13 4.66 -0.76 3.46; H14 5.60 0.20 2.29; Al(s) -0.32 -0.74 0.10; Al(s) 1.31 1.63 0.06; Al(s) 3.69 0.09 0.09"}, "run_times": ["a search for a fragment's poses with the learned potential PET-MAD (98 atoms): 703 s on 16 vCPUs (AMD EPYC).", "relaxations with a learned potential, and not DFT (98 atoms): 37 s on one shared H100.", "rev-vdW-DF2 relaxation of a slab, 3 runs (84 to 98 atoms): 53 to 122 s each on 16 vCPUs (AMD EPYC, Intel Xeon).", "rev-vdW-DF2 single point on a slab, with a search for lower electronic states, 3 runs (84 to 98 atoms): 37 to 396 s each on 16 vCPUs (AMD EPYC, Intel Xeon).", "r²SCAN+rVV10 single point on a slab, with a search for lower electronic states, 2 runs (84 to 98 atoms): 130 to 139 s each on 16 vCPUs (AMD EPYC).", "optB88-vdW single point on a slab, with a search for lower electronic states, 2 runs (84 to 98 atoms): 67 to 73 s each on 16 vCPUs (Intel Xeon).", "RPBE single point on a slab, with a search for lower electronic states, 2 runs (84 to 98 atoms): 44 to 89 s each on 16 vCPUs (Intel Xeon).", "rev-vdW-DF2 force constants of an adsorbate by finite differences in the DFT code, 3 runs (98 atoms): 402 to 680 s each on 16 vCPUs (AMD EPYC, Intel Xeon)."]}